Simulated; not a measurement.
{"series": "Reduction of M(VII) with only water's ligands, at a net charge of −1, to M(VI), with no proton", "what_changes": "the element M", "about": "These values are gathered from the members' own records, and the series may have further members that aren't given here. A pair of members is compared in the methods that have both. The methods disagree on it if two put it in opposite orders, each by more than any stated margin, and it's otherwise too close to tell if one is within that margin. Signs are counted likewise. A percentage is null where the mean size is within the margin. Agreement between methods doesn't show that they're right.", "quantities": [{"quantity": "standard potential against the hydrogen electrode, in V, with 12 outer waters", "methods_and_checks": ["Single points in def2-TZVPD and SMD water, with any CCSD(T) in a local approximation (DLPNO) and near its basis limit, on B3LYP-D4's structures and vibrations of the lowest forms that a learned potential proposed, at 25 °C. Any CCSD(T) has ωB97M-V's outer waters. All methods share their arrangements, which scatter by about 6 kJ/mol a solute, so small differences between members may be chance. Against 76 potentials that were measured, or follow from measured constants, ωB97M-V's values with 12 outer waters were 0.20 V off on average (34% of their mean size), with a mean error of +0.12. The other methods' average misses were: PBE0-D3(BJ) 0.19, r²SCAN-D4 0.31, CCSD(T) 0.08 (on 12). Between like-charged cases that differ only in the ion or the ligand, the 104 changes were off by 35% of their measured mean size, and 96% of the 83 of 0.2 V or more had the right sign. Within one oxidation state, the 46 changes were off by 14% of their measured mean size, and 100% of the 35 of 0.2 V or more had the right sign. The check of ωB97M-V, whose marks were 0.3 V, 50% and 85%, was passed."], "members": [{"member": "Mn", "note": "[MnO₄]⁻ + e⁻ ⇌ [MnO₄]²⁻.", "ωB97M-V": 1.31, "PBE0-D3(BJ)": 1.2, "r²SCAN-D4": 0.63}, {"member": "Ru", "note": "[RuO₄]⁻ + H₂O + e⁻ ⇌ [RuO₃(OH)₂]²⁻.", "ωB97M-V": 1.18, "PBE0-D3(BJ)": 0.95, "r²SCAN-D4": 0.7}], "agreement": {"margin": 0.05, "all methods": {"on_each_member's_sign": {"agree": 2, "disagree": 0}, "on_each_pair's_order": {"agree": 0, "disagree": 1}}, "PBE0-D3(BJ) against ωB97M-V": {"on_each_member's_sign": {"agree": 2, "disagree": 0}, "on_each_pair's_order": {"agree": 1, "disagree": 0}, "mean_difference": -0.17, "mean_absolute_difference_as_percent_of_the_mean_size": 13.7, "mean_absolute_difference_in_changes_between_members_as_percent_of_their_mean_size": 92.3}, "r²SCAN-D4 against ωB97M-V": {"on_each_member's_sign": {"agree": 2, "disagree": 0}, "on_each_pair's_order": {"agree": 0, "disagree": 1}, "mean_difference": -0.58, "mean_absolute_difference_as_percent_of_the_mean_size": 46.6, "mean_absolute_difference_in_changes_between_members_as_percent_of_their_mean_size": 153.8}}}, {"quantity": "standard potential against the hydrogen electrode, in V, with no outer waters", "methods_and_checks": ["Single points in def2-TZVPD and SMD water, with any CCSD(T) in a local approximation (DLPNO) and near its basis limit, on B3LYP-D4's structures and vibrations of the lowest forms that a learned potential proposed, at 25 °C. Each species' form was chosen by ωB97M-V, allowing for outer waters, and so needn't be its lowest without them, or in another method. Against 76 potentials that were measured, or follow from measured constants, ωB97M-V's values with no outer waters were 0.47 V off on average (83% of their mean size), with a mean error of +0.43. The other methods' average misses were: PBE0-D3(BJ) 0.36, r²SCAN-D4 0.27, LC-ωPBE-D3(BJ) 0.44, CCSD(T) 0.29 (on 12). Between like-charged cases that differ only in the ion or the ligand, the 104 changes were off by 29% of their measured mean size, and 99% of the 83 of 0.2 V or more had the right sign. Within one oxidation state, the 46 changes were off by 18% of their measured mean size, and 100% of the 35 of 0.2 V or more had the right sign. The check of ωB97M-V, whose marks were 0.3 V, 50% and 85%, was missed."], "members": [{"member": "Mn", "note": "[MnO₄]⁻ + e⁻ ⇌ [MnO₄]²⁻.", "ωB97M-V": 1.02, "PBE0-D3(BJ)": 0.7, "r²SCAN-D4": 0.11, "LC-ωPBE-D3(BJ)": 0.79}, {"member": "Ru", "note": "[RuO₄]⁻ + H₂O + e⁻ ⇌ [RuO₃(OH)₂]²⁻.", "ωB97M-V": 0.64, "PBE0-D3(BJ)": 0.24, "r²SCAN-D4": -0.03, "LC-ωPBE-D3(BJ)": 0.51}], "agreement": {"margin": 0.05, "all methods": {"on_each_member's_sign": {"agree": 1, "disagree": 0, "too_close_to_tell": 1}, "on_each_pair's_order": {"agree": 1, "disagree": 0}}, "PBE0-D3(BJ) against ωB97M-V": {"on_each_member's_sign": {"agree": 2, "disagree": 0}, "on_each_pair's_order": {"agree": 1, "disagree": 0}, "mean_difference": -0.36, "mean_absolute_difference_as_percent_of_the_mean_size": 43.4, "mean_absolute_difference_in_changes_between_members_as_percent_of_their_mean_size": 21.1}, "r²SCAN-D4 against ωB97M-V": {"on_each_member's_sign": {"agree": 1, "disagree": 0, "too_close_to_tell": 1}, "on_each_pair's_order": {"agree": 1, "disagree": 0}, "mean_difference": -0.79, "mean_absolute_difference_as_percent_of_the_mean_size": 95.2, "mean_absolute_difference_in_changes_between_members_as_percent_of_their_mean_size": 63.2}, "LC-ωPBE-D3(BJ) against ωB97M-V": {"on_each_member's_sign": {"agree": 2, "disagree": 0}, "on_each_pair's_order": {"agree": 1, "disagree": 0}, "mean_difference": -0.18, "mean_absolute_difference_as_percent_of_the_mean_size": 21.7, "mean_absolute_difference_in_changes_between_members_as_percent_of_their_mean_size": 26.3}}}]}